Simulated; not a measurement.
{"formula": "Ta2MnFe3", "space_group": "P6_3/mmc", "property": "orbital make-up of the electronic states", "method": {"name": "r²SCAN, with Löwdin's projections of the states", "program": "our DFT code", "known_error": "In our tests on 61 crystals, our DFT code and VASP agreed within 0.05 eV on a centre and 1 point on a share nine times in ten, but another choice of orbitals often changes a share by 10 to 60% of itself, and typically moves a centre by 0.1 eV, or by 0.3 for an early metal's d and 0.7 for a metal's p."}, "notes": ["Our DFT code projects the states on free atoms' orbitals, made orthogonal by Löwdin's method, and our own script averages over energy, so counts and shares are approximate.", "A shell's centre is the mean energy of the middle 80% of its filled states, over all its element's atoms, and its marks are the means around their 10% and 90% points. Its count includes its share of the bonds, so a formally empty shell has one too.", "Energies are from the Fermi level, and states are counted down to −12 eV, or −17 for Ta 5d. A shell may have gaps between its marks, so its centre is a mean and needn't be a level. Weight in a distant band can pull a mark far out, and the centre too.", "Densities of states are of both spins, and are converged to about 5%, except beside narrow peaks and in dips. Those at the Fermi level are averaged over about 0.1 eV, so beside a steep edge they take in its tail.", "The rest of the states lies in shells that aren't named, such as most elements' outer s, or in no orbital, as between the atoms. Most metals' empty p shells aren't projected on, so their neighbours' counts and shares take in part of that weight.", "These states are calculated without spin–orbit coupling, which would split Ta 5d.", "The remaining notes are on the crystal's structure and ground state.", "r²SCAN puts the magnetic metals Cr, Fe and Co too low in energy beside many of their compounds, so one that has been made can seem unstable, most of all where that element is among its competing phases.", "r²SCAN can give a metal moments that are too large, or that the real one lacks, and can choose the wrong order."], "caution": "The crystal's structure or ground state is in some doubt; see the notes after the results.", "structure": {"cell": {"a": 4.84, "c": 7.99}, "sites": [["Ta", "4f", "1/3", "2/3", 0.0609], ["Mn", "2a", 0, 0, 0], ["Fe", "6h", 0.83, 0.66, 0.25]], "relaxed_in": "r²SCAN", "starting_structure": "a calculated one from the Alexandria database"}, "values": {"filled_shells": {"Ta 5d": {"electrons_per_atom": 4.1, "centre_eV": -2.48, "lower_mark_eV": -4.9, "upper_mark_eV": -0.6}, "Mn 3d": {"electrons_per_atom": 5.8, "centre_eV": -2.56, "lower_mark_eV": -4.4, "upper_mark_eV": -0.6}, "Fe 3d": {"electrons_per_atom": 6.7, "centre_eV": -2.75, "lower_mark_eV": -4.7, "upper_mark_eV": -1.0}}, "states_at_the_fermi_level_per_eV_per_atom": 0.76, "mean_states_per_eV_per_atom_in_ranges_from_the_fermi_level": {"−1.5 to 0 eV": 1.0, "−0.3 to 0 eV": 0.78, "0 to 0.3 eV": 0.79, "0 to 1.5 eV": 1.03}, "shares_at_the_fermi_level_percent": {"Fe 3d": 38, "Ta 5d": 34, "Mn 3d": 17, "the rest": 12}, "states_at_the_fermi_level_per_eV_per_atom_of_its_element": {"Ta 5d": 0.76, "Mn 3d": 0.77, "Fe 3d": 0.57}}, "ground_state": {"method": "r²SCAN", "program": "our DFT code", "energy_above_hull_meV_per_atom": 26, "magnetic_order": "ferrimagnetic"}, "notes_on_the_results": {"notes": ["Within 1.5 eV of the Fermi level the density of states, per eV and atom and averaged over about 0.1 eV, is highest (1.79) at −1.40 eV. Within 1.5 eV of the Fermi level it is lowest (0.69) at −0.40 eV.", "The remaining notes are on the crystal's structure and ground state.", "A non-collinear magnetic order, of which none was calculated, is likely to be lower.", "In its magnetic order, a distortion shifts atoms by up to 0.04 Å, which is averaged out in the structure that is given."]}, "run_times": {"this_property": ["Our DFT code, r²SCAN single point with density of states (12 atoms, 405 k-points, 2,304-point k-mesh for the density of states, spin-polarised): 2.2 min on 16 vCPUs (Intel Xeon)."]}}